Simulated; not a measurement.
{"formula": "RbHgBrF2", "space_group": "P2_1/m", "property": "refractive index and optical absorption", "method": {"name": "r²SCAN+rVV10 by independent particles, moved to HSE06's gap, without excitons, local fields, phonons or spin–orbit coupling", "program": "dft", "known_error": "In our tests on 54 crystals with direct gaps over 1.2 eV, it missed the refractive index measured below the gap by 3% on average, while Abbe numbers were about a quarter too high, and absorption near the edge was often only half the measured."}, "notes": ["If p, d or f levels of Hg form a band edge, spin–orbit coupling mixes them, which can brighten a weak or forbidden transition, though not one that parity forbids, and can shrink the spread between polarisations.", "The onsets share the error of HSE06's gap. In our tests on 150 semiconductors to which it gave 1 to 4 eV, HSE06 missed the measured gap by 0.3 eV on average, and was up to about 1 eV too narrow in ionic ones.", "The remaining notes are on the crystal's structure and ground state.", "The gap of a halide in r²SCAN+rVV10 is typically 25 to 35% too narrow, by our tests."], "caution": "Some of these results are doubtful; see the notes after them.", "values": {"refractive_index_at_long_wavelengths": 1.71, "electronic_permittivity": 2.93, "refractive_index_at_589_nm": 1.75, "refractive_index_at_589_nm_by_polarisation": {"along b": 1.67, "at 33° from c": 1.69, "at 23° from a": 1.88}, "birefringence_at_long_wavelengths": 0.186, "birefringence_at_589_nm": 0.21, "abbe_number": 27, "onset_of_direct_absorption_at_1_per_μm_eV": 3.99, "onset_above_band_gap_eV": 0.29, "onset_of_direct_absorption_at_10_per_μm_eV": 4.64, "direct_absorption_at_589_nm_per_μm": 0, "efficiency_of_an_ideal_solar_cell_0.5_μm_thick_by_direct_absorption_percent": 0.1}, "structure": {"cell": {"a": 6.394, "b": 4.604, "c": 8.298, "beta": 99.67}, "sites": [["Rb", "2e", 0.2124, 0.25, 0.4096], ["Hg", "2e", 0.1858, 0.25, 0.913], ["Br", "2e", 0.5328, 0.25, 0.8101], ["F", "2e", 0.9866, 0.25, 0.6571], ["F", "2e", 0.9817, 0.25, 0.0938]], "relaxed_in": "r²SCAN+rVV10", "starting_structure": "a calculated one from the Alexandria database"}, "ground_state": {"method": "r²SCAN+rVV10", "program": "dft", "energy_above_hull_meV_per_atom": 45, "magnetic_order": "none"}, "notes_on_the_results": {"notes": ["Every transition is moved up by 0.97 eV, which makes the least direct gap 3.72 eV, as in HSE06. The band gap in HSE06 is 3.70 eV, and without phonons nothing is absorbed between the two.", "The transition across r²SCAN+rVV10's least direct gap, at Γ, is forbidden or nearly so: its Kane energy 2|p|²/m is under 0.01 eV. The first transition at that point whose mean Kane energy is 1 eV or more lies 0.53 eV higher.", "Some polarisation reaches 1 per μm at 3.97 eV, and at 4.23 eV all of them do, a spread of 0.26 eV. The first polarisation lies at 30° from a and the last at 32° from c, 82° apart.", "Up to 11 eV, the mean ε₂, smoothed by 0.1 eV, has peaks of 1.7 at 5.5 eV, 2.0 at 6.5 eV, 3.0 at 8.0 eV and 3.2 at 9.9 eV.", "Spin–orbit coupling, which is left out, narrows the least direct gap by 0.06 eV, and may move the onsets by as much."]}, "run_times": {"this_property": ["HSE06 single point with band energies (10 atoms, 50 k-points, bands at 7 k-points): 9 s on 16 vCPUs (AMD EPYC).", "r²SCAN+rVV10 single point with independent-particle optics (10 atoms, 72 k-points, 36-point k-mesh for the optics, 95 bands, k·p interpolation between the k-points): 30 s on 4 vCPUs (AMD EPYC).", "r²SCAN+rVV10 single point with independent-particle optics (10 atoms, 72 k-points, 1 k-point for the optics, 21 empty bands): 17 s on 4 vCPUs (AMD EPYC).", "Together these used 5.5 vCPU-minutes."]}}